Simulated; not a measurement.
{"formula": "C19H25NO8", "space_group": "P1", "property": "band gap", "method": {"name": "HSE06, without phonons or spin–orbit coupling, but for the values that name the coupling", "program": "dft", "known_error": "In our tests on crystals of molecules or rare-gas atoms, HSE06's gap was 2 to 4.6 eV narrower than our G₀W₀'s and 3.8 narrower than one measured band gap, though 0.3 above one edge of absorption."}, "notes": ["Coordinates of k are in the reciprocal axes of the conventional cell."], "caution": "The crystal's structure or ground state is in some doubt; see the notes after the results.", "values": {"band_gap_eV": 4.33, "gap_type": "indirect, but nearly direct", "valence_top_at": "zone-boundary point k = (0.5, 0, 0.5)", "conduction_bottom_at": "zone-boundary point k = (0.5, 0.5, 0.5)", "least_direct_gap_eV": 4.35, "least_direct_gap_at": "zone-boundary point k = (0.5, 0.5, 0.5)", "band_gap_with_spin_orbit_eV": 4.33}, "structure": {"cell": {"a": 5.02, "b": 9.727, "c": 9.954, "alpha": 84.44, "beta": 77.35, "gamma": 88.75}, "sites": [["C", "1a", 0, 0, 0], ["C", "1a", -0.0089, 0.4732, 0.7015], ["C", "1a", 0.0118, 0.7809, 0.3247], ["C", "1a", 0.1334, 0.7497, 0.645], ["C", "1a", 0.1728, 0.5278, 0.7697], ["C", "1a", 0.1509, 0.1845, 0.2882], ["C", "1a", 0.2427, 0.6668, 0.742], ["C", "1a", 0.2234, 0.5542, 0.2914], ["C", "1a", 0.3372, 0.3078, 0.277], ["C", "1a", 0.4225, 0.7332, 0.8167], ["C", "1a", 0.4741, 0.2958, 0.3994], ["C", "1a", 0.5378, 0.3218, 0.1378], ["C", "1a", 0.6694, 0.7069, 0.9916], ["C", "1a", 0.643, 0.1427, 0.7137], ["C", "1a", 0.8381, 0.7869, 0.4715], ["C", "1a", 0.8809, 0.557, 0.6053], ["C", "1a", 0.905, 0.8856, 0.2246], ["C", "1a", 0.9165, 0.3257, 0.739], ["C", "1a", 0.9523, 0.6962, 0.5757], ["H", "1a", 0.0529, 0.1, 0.0267], ["H", "1a", 0.0175, 0.1704, 0.3911], ["H", "1a", 0.1247, 0.9792, 0.9005], ["H", "1a", 0.0231, 0.1991, 0.2127], ["H", "1a", 0.1893, 0.8581, 0.6259], ["H", "1a", 0.2241, 0.8086, 0.3205], ["H", "1a", 0.2541, 0.4617, 0.8449], ["H", "1a", 0.2761, 0.0921, 0.2703], ["H", "1a", 0.324, 0.3108, 0.4944], ["H", "1a", 0.4284, 0.3416, 0.0543], ["H", "1a", 0.5434, 0.77, 1.0658], ["H", "1a", 0.6402, 0.3687, 0.3877], ["H", "1a", 0.5562, 0.1913, 0.4088], ["H", "1a", 0.4908, 0.1248, 0.655], ["H", "1a", 0.5543, 0.1264, 0.8239], ["H", "1a", 0.6309, 0.7549, 0.4712], ["H", "1a", 0.7583, 0.621, 0.0446], ["H", "1a", 0.6838, 0.4048, 0.1315], ["H", "1a", 0.6504, 0.2253, 0.1235], ["H", "1a", 0.7353, 0.5139, 0.5549], ["H", "1a", 0.8269, 0.7698, 0.9221], ["H", "1a", 0.7835, 0.9974, 0.9997], ["H", "1a", 0.8271, 0.8938, 0.4971], ["H", "1a", 0.8176, 0.0741, 0.6884], ["H", "1a", 0.8303, 0.6016, 0.2829], ["O", "1a", 0.0168, 0.2497, 0.8187], ["O", "1a", 0.067, 0.8929, 0.0987], ["O", "1a", 0.1445, 0.4255, 0.2827], ["O", "1a", 0.4901, 0.8538, 0.7933], ["O", "1a", 0.4475, 0.5887, 0.3065], ["O", "1a", 0.5, 0.6464, 0.9136], ["O", "1a", 0.7027, 0.9557, 0.2563], ["O", "1a", 0.7259, 0.2846, 0.6763], ["N", "1a", 0.0155, 0.6435, 0.2801]], "relaxed_in": "r²SCAN+rVV10", "starting_structure": "a measured one from the Crystallography Open Database"}, "ground_state": {"method": "r²SCAN+rVV10", "program": "dft", "energy_above_hull_meV_per_atom": 170, "band_gap_eV": 3.4, "magnetic_order": "none"}, "notes_on_the_results": {"notes": ["Spin–orbit coupling doesn't change the gap in r²SCAN on this structure, and so is taken not to change HSE06's.", "The remaining notes are on the crystal's structure and ground state.", "The crystal's relaxation moved far from the starting structure.", "Its volume ends 9% smaller and its cell's c ends 7% shorter than in the measured structure from which it began. The calculation leaves out thermal and zero-point expansion."]}, "run_times": {"this_property": ["HSE06 single point with band energies (53 atoms, 12 k-points, bands at 4 k-points): 39 s on 16 vCPUs (Intel Xeon).", "r²SCAN single point, 2 runs (53 atoms): 10 s (20 k-points) and 43 s (84 k-points) on 16 vCPUs (Intel Xeon).", "r²SCAN single point with band energies, 2 runs (53 atoms, 20 k-points): 21 s (bands at 14 k-points) and 43 s (bands at 69 k-points) on 16 vCPUs (Intel Xeon).", "r²SCAN+SOC single point with band energies (53 atoms, 20 k-points, with a search for the band edges over many further k-points): 3.9 min on 16 vCPUs (Intel Xeon).", "Together these used 1.7 vCPU-hours.", "Of these, the runs added for a study of the band edges with spin–orbit coupling (methods run: r²SCAN, r²SCAN+SOC) used 94 vCPU-minutes.", "A calculation may also rest on runs that weren't added for it."]}}